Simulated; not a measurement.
{"formula": "Sb", "space_group": "R-3m", "property": "the elastic constants, and the bulk, shear and Young's moduli", "method": {"name": "small strains, starting from the crystal as relaxed in OFR2", "program": "VASP 6.6.1", "run_in": "OFR2", "as_run": ["VASP strained the relaxed crystal, in OFR2."], "by_quantity": ["bulk modulus: OFR2, Hill's mean"], "in_general": "The cell is strained slightly along each independent direction, its atoms are relaxed, and the elastic constants are read from the stresses, in the ground state's own method and magnetic order. The moduli are Hill's means for a dense polycrystal at 0 K. They say how a perfect crystal gives at first, and nothing of when it yields or breaks. Our DFT code, VASP or ABINIT gives the forces and stresses, and our own scripts fit the constants to them. Outside our DFT code they also relax the atoms, and they correct VASP's stress for its cutoff."}, "notes": ["VASP strained the relaxed crystal, in OFR2."], "caution": "Some of these results are doubtful; see the notes after them.", "structure": {"cell": {"a": 4.318, "c": 11.189}, "sites": [["Sb", "6c", 0, 0, 0.2337]], "relaxed_in": "OFR2", "starting_structure": "a measured one from the Crystallography Open Database"}, "values": {"bulk_modulus_in_GPa": 51, "shear_modulus_in_GPa": 29, "Young's_modulus_in_GPa": 73}, "notes_on_the_results": {"notes": ["Elastic constants in GPa (atoms relaxed under strains of about 1%, x along a and y in the plane of a and b): C₁₁ = 114, C₁₂ = 37.2, C₁₃ = 33.4, C₃₃ = 53.3, C₄₄ = 38.7, C₁₄ = −23.2.", "A polycrystal, by Hill's mean: bulk modulus 50.6 GPa, shear modulus 28.9 GPa, Young's modulus 72.8 GPa, Poisson's ratio 0.26. The crystal is so anisotropic that the mean is only a rough guide, since Reuss's and Voigt's bounds put the shear modulus between 22.8 and 35.0 GPa."]}, "run_times": {"this_calculation": ["The learned potential PET-OMat, finite-difference Hessian to precondition DFT's relaxation, 4 runs (2 atoms): 7 s each on 4 vCPUs (AMD EPYC), summing to 28 s.", "VASP, OFR2 relaxation in a fixed cell for the elastic constants, 4 runs (2 atoms, 19×19×19 k-mesh): from 4.5 min (2 steps) to 11 min (3 steps) on 32 vCPUs, summing to 32 min.", "Together these used 17 vCPU-hours."]}}